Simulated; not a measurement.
{"formula": "Sc3PTe2", "space_group": "C2/c", "property": "Bader charges", "method": {"name": "r²SCAN, with Bader's analysis of the density", "program": "our DFT code", "known_error": "In our tests on over 100 crystals, our DFT code's and VASP's mean charges of an element differed by 0.01 e in the median, and by about 0.3 e at most, in perchlorates, where our DFT code's match a calculation with all the electrons."}, "notes": ["A Bader charge is not an oxidation state: in a salt it's usually smaller, and in an alloy it also counts how the atoms share the space.", "Our own script averages the atoms' charges, and gives any maximum of the density on a bond between two like atoms of a non-metal or metalloid to those atoms.", "Electrons between the atoms, as in an electride, count as an atom's unless the density has a maximum there.", "The values leave out spin–orbit coupling."], "structure": {"cell": {"a": 7.109, "b": 12.028, "c": 6.916, "beta": 109.91}, "sites": [["Sc", "4c", 0.25, 0.25, 0], ["Sc", "8f", 0.1994, 0.0692, 0.4948], ["P", "4e", 0, 0.9095, 0.25], ["Te", "4e", 0, 0.2606, 0.25], ["Te", "4e", 0, 0.5795, 0.25]], "relaxed_in": "r²SCAN", "starting_structure": "a calculated one from the Alexandria database"}, "values": {"mean_charges_e": {"Sc": 1.58, "P": -2.02, "Te": -1.37}, "mean_basin_volumes_Å3": {"Sc": 11.9, "P": 30.2, "Te": 36.5}}, "ground_state": {"method": "r²SCAN", "program": "our DFT code", "energy_above_hull_meV_per_atom": 71, "magnetic_order": "none"}, "notes_on_the_results": {"notes": ["The remaining notes are on the crystal's structure and ground state.", "Another structure of this formula, one from Alexandria in space group C2/m, lies 35 meV per atom below the crystal."]}, "run_times": {"this_property": ["Our DFT code, r²SCAN single point with Bader charges (12 atoms, 7×7×7 k-mesh): 26 s on 16 vCPUs (Intel Xeon)."]}}